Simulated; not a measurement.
{"formula": "Cs2PaCl6", "space_group": "P-3m1", "property": "magnetic ordering temperature, exchange couplings and magnons", "method": {"name": "r²SCAN+rVV10 fit to collinear orders' energies, with a classical Monte Carlo", "program": "The DFT code and UppASD 6.0.2", "known_error": "Our tests had too few crystals with such spins to give its error."}, "notes": ["These values belong to the calculated collinear order, which may well not be the real one, and another order would have others.", "The couplings are from the energies of collinear orders, with the relaxed crystal held. 10 runs were made, in cells of up to 36 atoms. The k-meshes have 9 to 18 points.", "The Curie–Weiss temperature is much rougher than an ordering temperature, and can have the wrong sign where couplings compete.", "With the same couplings, quantum spins S would have mean-field and Curie–Weiss temperatures (S + 1)/S times as large as these classical ones.", "The remaining notes are on the crystal's structure and ground state.", "Few compounds of Pa have been made, so a missing competing phase is likelier than usual.", "A partly filled 5f shell has several states in r²SCAN, and a calculation can end in one that is up to 0.1 eV per atom above the lowest, with another gap and another ranking of the magnetic orders.", "r²SCAN puts the filled 5f levels of protactinium too high and the empty ones too low, so the real gap may be much wider than r²SCAN's, as it was by 1.5 to 2 eV in our tests of three dioxides.", "With spin–orbit coupling a gap in r²SCAN+rVV10 is usually too narrow, so it needn't be nearer the real one than the gap without.", "r²SCAN+rVV10 can choose the wrong magnetic order, or give one to a crystal that really has none."], "caution": "Some of these results are doubtful; see the notes after them.", "values": {"curie_temperature_K": null}, "structure": {"cell": {"a": 7.47, "c": 5.975}, "sites": [["Cs", "2d", "1/3", "2/3", 0.2631], ["Pa", "1a", 0, 0, 0], ["Cl", "6i", 0.1703, 0.8297, 0.7555]], "relaxed_in": "r²SCAN+rVV10", "starting_structure": "a calculated one, made by putting other elements into a structure from the Materials Project or the Crystallography Open Database and relaxing it with the learned potential PET-OMat"}, "ground_state": {"method": "r²SCAN+rVV10", "program": "dft", "energy_above_hull_meV_per_atom": 0, "magnetic_order": "ferromagnetic", "kind_of_order_is_decided_in_this_method": false}, "notes_on_the_results": {"notes": ["Because of the f moments of Pa, none of the figures below is given as a value.", "They are fitted to E = −Σ J e·e over pairs of unit vectors, so a positive J favours parallel spins. There are 2 couplings, out to 7.5 Å, which take in those of longer bonds. The fit misses the energies by 0.00 meV per spin, where those energies span 0.10 meV per spin. The spins are Pa 1.0 μB, by the orders' net moments. Spin–orbit coupling is left out, and the functional describes the f moments of Pa badly, so what follows may be far from the truth. One of the orders lies 0.10 meV per spin below the calculated order.", "The chief couplings in meV, each with the first atom's number of such neighbours: Pa–Pa −0.02 (2 at 5.97 Å), −0.02 (6 at 7.47 Å).", "All of one atom's couplings add up to: Pa −0.13 meV.", "Cooled in UppASD, the model ends in a spiral with a period of about 8.2 Å, 0.11 meV per spin below this order. In that state the Pa–Pa pairs at 5.97 Å that are parallel in this order have a mean cosine of −1.00, and the Pa–Pa pairs at 7.47 Å that are parallel in this order have a mean cosine of −0.50.", "In a classical Monte Carlo (UppASD) the cooled state orders at 0.19 K, against 0.32 K in mean field. That state isn't the collinear order that was calculated. The Curie–Weiss temperature is −0.51 K for these classical spins.", "The remaining notes are on the crystal's structure and ground state.", "The ground state's moments on protactinium are the spins alone, without the orbital moments that spin–orbit coupling brings. The real moments on protactinium, and their order, may be quite different, or they may vanish.", "The magnetic order is undecided, since the lowest states are too close to rank with confidence."]}, "run_times": {"this_property": ["r²SCAN+rVV10 single point, 8 runs (spin-polarised): from 8 s (18 atoms, 18 k-points) to 29 s (36 atoms, 9 k-points) on 16 vCPUs (Intel Xeon), summing to 2.1 min.", "r²SCAN+rVV10 single point, 2 runs (18 atoms, 18 k-points, spin-polarised): 13 to 25 s each on 4 vCPUs (Intel Xeon).", "UppASD, classical Heisenberg Monte Carlo temperature scan with the model's ground state (1 spin and 4 couplings per cell, supercells of some thousands of spins): 19 s on 16 vCPUs (Intel Xeon).", "Together these used 41 vCPU-minutes."]}}